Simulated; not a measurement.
{"series": "Ions by the loss of OH from IrOₙ(OH), in the gas", "what_changes": "the number of O ligands, n", "about": "These values are gathered from the members' own records, and the series may have further members that aren't given here. A pair of members is compared in the methods that have both. The methods disagree on it if two put it in opposite orders, each by more than any stated margin, and it's otherwise too close to tell if one is within that margin. Signs are counted likewise. A percentage is null where the mean size is within the margin. Agreement between methods doesn't show that they're right.", "quantities": [{"quantity": "the threshold at 0 K of dissociative attachment, with the electron on what is lost, in eV", "methods_and_checks": ["A threshold is the least energy that an electron has to bring for the parts at rest, with no barrier or resonance calculated, and a negative one means that the step gives out energy. Single points in PySCF, in a triple-zeta basis with diffuse functions (quadruple zeta for CCSD(T)), on ωB97X-D3(BJ) structures, with a shared spin–orbit shift and, unless the value is vertical, zero-point energy. A member may never have been made. Each ion has the lowest form that any start reached. Other isomers weren't searched for, and may lie lower. Thresholds of attachment aren't checked against measurements."], "members": [{"member": "e⁻ + Ir(OH) → Ir + OH⁻", "ωB97M-V": 1.65, "PBE0-D3(BJ)": 1.64, "r²SCAN-D4": 1.88, "B2GP-PLYP-D3(BJ)": 1.57, "CCSD(T)": 1.58}, {"member": "e⁻ + IrO(OH) → IrO + OH⁻", "note": "The methods disagree on the spin of IrO: the doublet is lower in r²SCAN-D4, by up to 0.04 eV. The relaxed IrO is taken as the quartet in every method.", "ωB97M-V": 2.67, "PBE0-D3(BJ)": 2.74, "r²SCAN-D4": 3.04, "B2GP-PLYP-D3(BJ)": 2.93, "CCSD(T)": 3.0}, {"member": "e⁻ + IrO2(OH) → IrO2 + OH⁻", "ωB97M-V": 1.73, "PBE0-D3(BJ)": 1.96, "r²SCAN-D4": 2.26, "B2GP-PLYP-D3(BJ)": 1.9, "CCSD(T)": 1.79}], "agreement": {"margin": 0.05, "all methods": {"on_each_member's_sign": {"agree": 3, "disagree": 0}, "on_each_pair's_order": {"agree": 3, "disagree": 0}}, "PBE0-D3(BJ) against ωB97M-V": {"on_each_member's_sign": {"agree": 3, "disagree": 0}, "on_each_pair's_order": {"agree": 3, "disagree": 0}, "mean_difference": 0.0967, "mean_absolute_difference_as_percent_of_the_mean_size": 5.1, "mean_absolute_difference_in_changes_between_members_as_percent_of_their_mean_size": 23.5}, "r²SCAN-D4 against ωB97M-V": {"on_each_member's_sign": {"agree": 3, "disagree": 0}, "on_each_pair's_order": {"agree": 3, "disagree": 0}, "mean_difference": 0.377, "mean_absolute_difference_as_percent_of_the_mean_size": 18.7, "mean_absolute_difference_in_changes_between_members_as_percent_of_their_mean_size": 29.4}, "B2GP-PLYP-D3(BJ) against ωB97M-V": {"on_each_member's_sign": {"agree": 3, "disagree": 0}, "on_each_pair's_order": {"agree": 3, "disagree": 0}, "mean_difference": 0.117, "mean_absolute_difference_as_percent_of_the_mean_size": 8.4, "mean_absolute_difference_in_changes_between_members_as_percent_of_their_mean_size": 33.3}, "CCSD(T) against ωB97M-V": {"on_each_member's_sign": {"agree": 3, "disagree": 0}, "on_each_pair's_order": {"agree": 3, "disagree": 0}, "mean_difference": 0.107, "mean_absolute_difference_as_percent_of_the_mean_size": 7.6, "mean_absolute_difference_in_changes_between_members_as_percent_of_their_mean_size": 39.2}}}, {"quantity": "the threshold at 0 K of dissociative ionisation, in eV", "methods_and_checks": ["A threshold is the least energy that an electron has to bring for the parts at rest, with no barrier or resonance calculated, and a negative one means that the step gives out energy. Single points in PySCF, in a triple-zeta basis with diffuse functions (quadruple zeta for CCSD(T)), on ωB97X-D3(BJ) structures, with a shared spin–orbit shift and, unless the value is vertical, zero-point energy. A member may never have been made. Each ion has the lowest form that any start reached. Other isomers weren't searched for, and may lie lower. The check that follows covers only the members that are marked as within it. On 16 measured thresholds of dissociative ionisation (of halomethanes, three hydrides and three carbonyls), ωB97M-V is off by a mean of 0.25 eV (2.1%), which passes the limit of 3% that was set beforehand, as do its trends."], "members": [{"member": "e⁻ + Ir(OH) → Ir⁺ + OH + 2 e⁻", "note": "The methods disagree on the spin of Ir⁺: the triplet is lower in ωB97M-V, by up to 0.13 eV. The relaxed Ir⁺ is taken as the quintet in every method.", "ωB97M-V": 12.22, "PBE0-D3(BJ)": 12.08, "r²SCAN-D4": 12.34, "B2GP-PLYP-D3(BJ)": 12.12, "CCSD(T)": 12.02}, {"member": "e⁻ + IrO(OH) → IrO⁺ + OH + 2 e⁻", "note": "CCSD(T) is unsure, since its triples move it by 0.72 eV for this value.", "ωB97M-V": 13.74, "PBE0-D3(BJ)": 13.59, "r²SCAN-D4": 13.79, "B2GP-PLYP-D3(BJ)": 14.13, "CCSD(T)": 14.05}, {"member": "e⁻ + IrO2(OH) → IrO2⁺ + OH + 2 e⁻", "ωB97M-V": 14.07, "PBE0-D3(BJ)": 14.11, "r²SCAN-D4": 14.26, "B2GP-PLYP-D3(BJ)": 13.84, "CCSD(T)": 13.92}], "agreement": {"margin": 0.05, "all methods": {"on_each_member's_sign": {"agree": 3, "disagree": 0}, "on_each_pair's_order": {"agree": 2, "disagree": 1}}, "PBE0-D3(BJ) against ωB97M-V": {"on_each_member's_sign": {"agree": 3, "disagree": 0}, "on_each_pair's_order": {"agree": 3, "disagree": 0}, "mean_difference": -0.0833, "mean_absolute_difference_as_percent_of_the_mean_size": 0.8, "mean_absolute_difference_in_changes_between_members_as_percent_of_their_mean_size": 10.3}, "r²SCAN-D4 against ωB97M-V": {"on_each_member's_sign": {"agree": 3, "disagree": 0}, "on_each_pair's_order": {"agree": 3, "disagree": 0}, "mean_difference": 0.12, "mean_absolute_difference_as_percent_of_the_mean_size": 0.9, "mean_absolute_difference_in_changes_between_members_as_percent_of_their_mean_size": 7.6}, "B2GP-PLYP-D3(BJ) against ωB97M-V": {"on_each_member's_sign": {"agree": 3, "disagree": 0}, "on_each_pair's_order": {"agree": 2, "disagree": 1}, "mean_difference": 0.02, "mean_absolute_difference_as_percent_of_the_mean_size": 1.8, "mean_absolute_difference_in_changes_between_members_as_percent_of_their_mean_size": 33.5}, "CCSD(T) against ωB97M-V": {"on_each_member's_sign": {"agree": 3, "disagree": 0}, "on_each_pair's_order": {"agree": 2, "disagree": 1}, "mean_difference": -0.0133, "mean_absolute_difference_as_percent_of_the_mean_size": 1.6, "mean_absolute_difference_in_changes_between_members_as_percent_of_their_mean_size": 27.6}}}, {"quantity": "the threshold at 0 K of dissociative attachment, with the electron on what remains, in eV", "methods_and_checks": ["A threshold is the least energy that an electron has to bring for the parts at rest, with no barrier or resonance calculated, and a negative one means that the step gives out energy. Single points in PySCF, in a triple-zeta basis with diffuse functions (quadruple zeta for CCSD(T)), on ωB97X-D3(BJ) structures, with a shared spin–orbit shift and, unless the value is vertical, zero-point energy. A member may never have been made. Each ion has the lowest form that any start reached. Other isomers weren't searched for, and may lie lower. Thresholds of attachment aren't checked against measurements."], "members": [{"member": "e⁻ + Ir(OH) → Ir⁻ + OH", "ωB97M-V": 1.96, "PBE0-D3(BJ)": 1.81, "r²SCAN-D4": 1.91, "B2GP-PLYP-D3(BJ)": 1.81, "CCSD(T)": 1.7}, {"member": "e⁻ + IrO(OH) → IrO⁻ + OH", "ωB97M-V": 2.49, "PBE0-D3(BJ)": 2.34, "r²SCAN-D4": 2.43, "B2GP-PLYP-D3(BJ)": 2.65, "CCSD(T)": 2.59}, {"member": "e⁻ + IrO2(OH) → IrO2⁻ + OH", "ωB97M-V": -0.07, "PBE0-D3(BJ)": 0.09, "r²SCAN-D4": 0.36, "B2GP-PLYP-D3(BJ)": 0.2, "CCSD(T)": -0.02}], "agreement": {"margin": 0.05, "all methods": {"on_each_member's_sign": {"agree": 2, "disagree": 1}, "on_each_pair's_order": {"agree": 3, "disagree": 0}}, "PBE0-D3(BJ) against ωB97M-V": {"on_each_member's_sign": {"agree": 2, "disagree": 1}, "on_each_pair's_order": {"agree": 3, "disagree": 0}, "mean_difference": -0.0467, "mean_absolute_difference_as_percent_of_the_mean_size": 10.2, "mean_absolute_difference_in_changes_between_members_as_percent_of_their_mean_size": 12.1}, "r²SCAN-D4 against ωB97M-V": {"on_each_member's_sign": {"agree": 2, "disagree": 1}, "on_each_pair's_order": {"agree": 3, "disagree": 0}, "mean_difference": 0.107, "mean_absolute_difference_as_percent_of_the_mean_size": 11.9, "mean_absolute_difference_in_changes_between_members_as_percent_of_their_mean_size": 19.1}, "B2GP-PLYP-D3(BJ) against ωB97M-V": {"on_each_member's_sign": {"agree": 2, "disagree": 1}, "on_each_pair's_order": {"agree": 3, "disagree": 0}, "mean_difference": 0.0933, "mean_absolute_difference_as_percent_of_the_mean_size": 12.8, "mean_absolute_difference_in_changes_between_members_as_percent_of_their_mean_size": 16.4}, "CCSD(T) against ωB97M-V": {"on_each_member's_sign": {"agree": 2, "disagree": 0, "too_close_to_tell": 1}, "on_each_pair's_order": {"agree": 3, "disagree": 0}, "mean_difference": -0.0367, "mean_absolute_difference_as_percent_of_the_mean_size": 9.1, "mean_absolute_difference_in_changes_between_members_as_percent_of_their_mean_size": 14.1}}}]}